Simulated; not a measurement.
{"step": "Ru(PhEt)(chd)* + O* → Ru(cyclo[C(CHCH3)CHCHCHCHCH])(chd)* + OH*", "covered_by": "O*, 12 in the cell, or 7.5 a nm²", "abbreviations": {"PhEt": "ethylbenzene, C8H10", "chd": "1,3-cyclohexadiene, C6H8"}, "face": "Ru(0001)", "about": "Part of a network of reactions for the thermal atomic layer deposition of Ru on itself. The slab was cut from the crystal at rev-vdW-DF2's lattice (a = 2.711, c = 4.276 Å), and is 6.4 Å thick, with its lowest 50% of atoms held. In rev-vdW-DF2's tests of this slab with Cl, CO and an adatom, a finer k-mesh than the energies' moved an energy of adsorption by up to 0.01 eV (0.5%), a wider cell (where the site was the same) by 0.01 eV (0.6%), and more held layers by 0.07 eV (3.3%), where the percentages are of those energies' mean size.", "method": "Plane-wave PAW DFT in our DFT code. rev-vdW-DF2 made the structures and vibrations, from starts that learned potentials proposed, and r²SCAN+rVV10, optB88-vdW and RPBE are single points on those structures. optB88-vdW is close kin to rev-vdW-DF2, so their agreement shows little. RPBE has no dispersion, so it binds large fragments too weakly, to the slab and to each other. A star marks what is adsorbed. Energies are electronic, with no zero-point energy unless they say so. PET-MAD ran with D3 dispersion. The slab is Ru100, with its lowest 50 atoms held, in a cell of 1.59 nm² by 27.5 Å, with a dipole correction. Its k-mesh is 2×2 shifted for structures and 3×3 shifted for energies, which are extrapolated from a Gaussian smearing of 0.2 eV. Each energy had a search for lower electronic states. rev-vdW-DF2's also tested for a magnet, and the other methods have spin only where it found one. In a bond or a structure the slab's atoms are marked (s) and the layer's (l), and z is from the slab's highest atom under the layer alone. Atoms count as bonded within 1.22 times the sum of their covalent radii plus 0.1 Å, and hollows of different stacking aren't told apart. Wavenumbers are with the slab held still, so by the reduced mass the stretch of a bond to one of its atoms is too low, by up to about half where that atom is much the lighter. The layer is held still too, so the stretch of a heavy atom's bond to one of its light atoms can be several times too low. The layer's copies are spectators, and whatever the equation names is added to them. Every structure has that same count, which stay whole on the slab but are arranged anew, and its energy is taken against the layer alone, as its own search arranged it, which needn't be the lowest way. What is added can squeeze the spectators into the rest of a small cell, which can cost more than on a wide face at this coverage. Only a metal atom that is added, bare or in a complex, may bond to spectators, and not if one of its ligands is their like. Any other bond to one counts as another species, and so as another step. Whether such a layer would form, or last at a process's temperature, isn't tested here. Each reactant and product is at its lowest found, in a cell of its own with the whole layer. But Ru(PhEt)(chd)* was sought by landing the free molecule, so a lower form may lie behind a barrier. A path may pass through such a form, and the values still count from the given one.", "the_layer_alone_in_rev-vdW-DF2": {"copies_by_their_bonds": {"O to 3 Ru": 12}}, "search": "The learned potential PET-MAD began 18 scans and 40 guesses with the bonds half made, tried tops in 64 further arrangements of the spectators, and refined the lowest. DFT tried 3 of its lowest paths, and a lower one may exist. Moves between sites, of the spectators too, are taken to be faster than the step.", "known_errors": ["Against 15 barriers of small molecules on Ru, Rh, Ir and NiAl, derived from measurements (three are those of functionals that match molecular beams, one of them RPBE), the mean absolute error was 0.41 eV (46% of the mean size) in rev-vdW-DF2, 0.50 (55%) in r²SCAN+rVV10, 0.35 (39%) in optB88-vdW and 0.16 (18%) in RPBE. On average rev-vdW-DF2 put the 7 from the gas 0.56 eV (77%) too low, the 5 splittings on the surface 0.29 eV (31%) too low and the 3 recombinations 0.28 eV (22%) too high. In rev-vdW-DF2, 29 differences between them of over 0.2 eV (0.87 on average) were 58% off, and 86% had the right sign. So rev-vdW-DF2 missed our pass mark (0.2 eV and 25%, with differences under 50% off and 85% right in sign). RPBE met it. Trends between faces are barely tested. No measured case had a halogen, a precursor or a large ligand, or was on Mo or a silicide.", "In all 26 whole reactions that were checked against tabulated enthalpies (of metal halides, carbonyls and RuO₄), all four methods put the way from the gaseous precursor to the film too far uphill, by a mean 1.6 to 1.9 eV a molecule (47% to 57% of the mean size). Their spread doesn't show this error, and how it's shared among the steps is unknown.", "That check is of clean faces. Among spectators only two values were checked, water's binding among O on Ru and CO's barrier to burning among O on Rh (with 0.44 of a layer, against the measured 0.5), and the mean absolute error was 0.18 eV (20% of the mean size) in rev-vdW-DF2, 0.33 (37%) in r²SCAN+rVV10, 0.18 (21%) in optB88-vdW and 0.27 (30%) in RPBE. These are too few for a pass.", "A lower arrangement may exist. A fragment that is no step's reactant has seldom had such a start.", "Of 161 random states and tops on covered faces, a search twice as long from another seed found one lower by over 0.1 eV for 29 (18%), by 1.12 eV at most, and only a higher one for 25. It found one for 1 of the 2 that had none.", "In 14 random cases with no spin in the narrower cells, VASP's r²SCAN+rVV10 gave the saddles' heights over their two ends within 0.008 eV of this program's on average (1.0% of their mean size), and 0.04 eV at worst."], "outcome": "The top is a saddle that was converged on DFT's forces, with a negative curvature along its mode. DFT relaxations from its two sides gave the structures before and after it. Those could stop at 0.05 eV/Å, so either may be a shelf and no true minimum.", "top_above_the_reactants_eV": {"covered": {"rev-vdW-DF2": 1.56, "r²SCAN+rVV10": 1.83, "optB88-vdW": 1.29, "RPBE": 0.56, "range": "1.27 eV, 97% of their mean size (0.54 eV without RPBE)"}, "clean": {"rev-vdW-DF2": 1.38, "r²SCAN+rVV10": 1.51, "optB88-vdW": 1.46, "RPBE": 1.55}}, "rise_of_the_top_from_the_clean_face_eV": {"rev-vdW-DF2": 1.32, "r²SCAN+rVV10": 1.62, "optB88-vdW": 0.92, "RPBE": 0.23, "range": "1.39 eV, 136% of their mean size (0.70 eV without RPBE)", "signs": "agree"}, "rates": {"about": "By transition-state theory, at kT/h over the highest in free energy of the top and the two sides, with no tunnelling, diffusion or count of equivalent paths. Where two fragments meet, a constant is per site, and is to be multiplied by both coverages. The adsorbate's atoms vibrate harmonically on a rigid slab, with imaginary modes and those under 50 cm⁻¹ raised to that, which understates the entropy of what is loosely bound. They leave out the layer's own vibrations and the entropy of its arrangements. The products apart have no energy here, so no rise to them is counted.", "°C": [200, 300, 400], "forward": {"rev-vdW-DF2_zero_point_change_to_the_top_eV": -0.1, "rev-vdW-DF2_prefactor_over_the_top_at_300_°C_per_s": "5.3e+13", "log10_rate_constant_per_s": {"rev-vdW-DF2": [-1.9, 0.9, 2.8], "r²SCAN+rVV10": [-4.8, -1.5, 0.8], "optB88-vdW": [1.0, 3.3, 4.9], "RPBE": [8.7, 9.6, 10.3], "range": [13.5, 11.1, 9.5], "range_without_RPBE": [5.8, 4.8, 4.1]}}}, "in_rev-vdW-DF2": {"apart": {"Ru(PhEt)(chd)*": "C to 1 Ru (×3)", "O*": "O to 3 Ru"}, "along_the_path": {"before": {"eV_against_the_top_on_the_structures_mesh": -1.06, "parting_C6–H7_Å": 1.1, "forming_H7–O34_Å": 2.61, "bonded": "O to 3 Ru"}, "top": {"eV_against_the_top_on_the_structures_mesh": 0.0, "parting_C6–H7_Å": 1.53, "forming_H7–O34_Å": 1.12, "bonded": "O to 3 Ru"}, "after": {"eV_against_the_top_on_the_structures_mesh": -0.1, "parting_C6–H7_Å": 2.17, "forming_H7–O34_Å": 0.99, "bonded": "O to 3 Ru"}}, "at_the_top": {"bonds_to_the_slab_Å": {"O34–Ru(s)": [2.1, 2.11, 2.23]}, "own_bonds_Å": {"C2–C6": 1.5, "Ru1–C9": 2.39, "C6–C9": 1.43, "Ru1–C10": 2.28, "C9–C10": 1.44, "Ru1–C12": 2.21, "C10–C12": 1.41, "Ru1–C14": 2.19, "C12–C14": 1.43, "Ru1–C16": 2.22, "C14–C16": 1.43, "Ru1–C18": 2.29, "C9–C18": 1.44, "C16–C18": 1.41, "Ru1–C20": 2.15, "Ru1–C22": 2.11, "C20–C22": 1.44, "Ru1–C24": 2.21, "C22–C24": 1.42, "C24–C26": 1.51, "C26–C29": 1.54, "Ru1–C32": 2.21, "C20–C32": 1.42, "C29–C32": 1.52}, "bader_charge_e": -0.06, "bader_charges_e": {"Ru1": 0.65, "C2": 0.03, "C6": -0.12, "C9": -0.03, "C10": -0.1, "C12": -0.07, "C14": -0.08, "C16": -0.06, "C18": -0.09, "C20": -0.1, "C22": -0.13, "C24": -0.09, "C26": 0.06, "C29": 0.06, "C32": -0.09, "O34": -0.96}, "work_function_eV": {"the_layer_alone": 6.06, "with_it": 4.29}, "wavenumbers_cm-1": "891i 30 39 45 50 53 58 67 116 124 134 148 167 214 222 255 300 308 311 332 345 358 412 422 437 454 498 518 521 548 586 592 612 644 772 776 798 804 811 835 850 861 870 880 905 918 921 943 974 977 986 996 999 1004 1023 1040 1059 1076 1081 1104 1124 1128 1145 1163 1164 1221 1231 1254 1292 1294 1315 1354 1361 1383 1387 1412 1416 1419 1425 1435 1448 1449 1454 1461 1514 2845 2903 2904 2915 2949 2967 2972 3014 3031 3037 3044 3067 3079 3091 3099 3107 3115", "to_the_nearest_spectators_Å": ["H19–O(l) 2.33", "H3–O(l) 2.49", "H8–O(l) 2.53"], "structure_Å": "Ru1 0.00 0.00 4.62; C2 -2.59 3.58 3.98; H3 -3.05 4.10 3.13; H4 -3.27 2.74 4.24; H5 -2.58 4.27 4.84; C6 -1.20 3.11 3.63; H7 -1.42 2.17 2.45; H8 -0.62 3.77 2.98; C9 -0.41 2.35 4.55; C10 -0.96 1.74 5.74; H11 -2.02 1.86 5.96; C12 -0.16 0.97 6.61; H13 -0.61 0.52 7.49; C14 1.21 0.71 6.30; H15 1.82 0.09 6.97; C16 1.76 1.26 5.11; H17 2.78 1.04 4.82; C18 0.96 2.05 4.25; H19 1.38 2.40 3.31; C20 -1.23 -1.60 3.87; H21 -2.23 -1.38 3.49; C22 -0.06 -1.42 3.06; H23 -0.13 -1.01 2.04; C24 1.19 -1.62 3.71; H25 2.08 -1.30 3.16; C26 1.37 -2.75 4.69; H27 2.29 -2.61 5.27; H28 1.51 -3.69 4.11; C29 0.14 -2.87 5.62; H30 -0.27 -3.90 5.60; H31 0.44 -2.69 6.67; C32 -0.95 -1.90 5.23; H33 -1.79 -1.83 5.93; O34 -1.55 1.66 1.46; Ru(s) -0.28 2.37 -0.06; Ru(s) -1.53 0.10 -0.13; Ru(s) -2.83 2.39 -0.06; O(l) 1.09 3.21 1.15; O(l) -4.23 3.18 1.13; O(l) -0.28 5.54 1.20"}}, "notes": ["Some of the clean face's values are from a cell of another width."], "run_times": ["a search for a fragment's layers with the learned potential PET-MAD (137 atoms): 3,325 s on 16 vCPUs (AMD EPYC).", "anneals by molecular dynamics, and relaxations with a learned potential, and not DFT (112 atoms): 113 s on one shared H100.", "relaxations with a learned potential, and not DFT (112 atoms): 1 s on one shared H100.", "rev-vdW-DF2 relaxation of a slab in our DFT code, 4 runs (112 atoms): 83 to 99 s each on 16 vCPUs (AMD EPYC).", "rev-vdW-DF2 single point on a slab in our DFT code, with a search for lower electronic states, 3 runs (112 atoms): 66 to 700 s each on 16 vCPUs (AMD EPYC).", "a search for a fragment's poses with the learned potential PET-MAD (133 atoms): 677 s on 16 vCPUs (AMD EPYC).", "a search for a step's saddles with the learned potential PET-MAD, 2 runs (134 to 146 atoms): 1,991 to 2,950 s each on 16 vCPUs (AMD EPYC).", "a search for a fragment's poses among spectators with the learned potential PET-MAD (145 atoms): 494 s on 16 vCPUs (AMD EPYC).", "rev-vdW-DF2 search for a saddle and its ends in our DFT code, with the learned potential PET-MAD choosing the steps (146 atoms): 7,292 s on 16 vCPUs (AMD EPYC).", "r²SCAN+rVV10 single point on a slab in our DFT code, with a search for lower electronic states, 2 runs (112 to 146 atoms): 411 to 514 s each on 16 vCPUs (AMD EPYC).", "optB88-vdW single point on a slab in our DFT code, with a search for lower electronic states, 2 runs (112 to 146 atoms): 93 to 241 s each on 16 vCPUs (AMD EPYC, Intel Xeon).", "RPBE single point on a slab in our DFT code, with a search for lower electronic states, 2 runs (112 to 146 atoms): 111 to 253 s each on 16 vCPUs (AMD EPYC, Intel Xeon).", "rev-vdW-DF2 single point on a slab in our DFT code, with a search for lower electronic states (146 atoms): 809 s on 32 vCPUs (Intel Xeon).", "a run of our DFT code that needed more memory, 6 runs (146 atoms): 481 to 1,779 s each on 16 vCPUs (AMD EPYC, Intel Xeon).", "rev-vdW-DF2 force constants of an adsorbate by finite differences in our DFT code, 6 runs (146 atoms): 1,300 to 4,145 s each on 32 vCPUs (AMD EPYC, Intel Xeon)."]}